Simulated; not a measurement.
{"formula": "Dy2S3", "space_group": "Pnma", "property": "relaxed structure and formation energy", "method": {"name": "r²SCAN", "program": "our DFT code", "known_error": "On compounds of trivalent lanthanides with 4f in the core in our tests, it missed measured volumes by 1.5% and five formation enthalpies by 0.1 eV per atom on average. Its competing phases and elements may have used any of our builds. Put on one zero, their energies agreed within 0.13 meV per atom in nine of ten, but about one magnetic run in fifty ended in another state."}, "notes": ["A learned potential took the relaxation's first steps, and DFT finished it. No distortion of lower symmetry was looked for, except any that an order of spins or orbitals brings, so the crystal may be unstable against one.", "The hull is built from a list of measured and predicted phases of these elements, in the same method. Most of those were relaxed by a learned potential and then loosely by DFT, which in a few left the potential's cell as it was.", "A label such as Dy1 counts that element's sites, in the structure's order.", "The formation energy is relative to hcp Dy (taken without spin, though weak 5d moments would lower that metal by about 20 meV per atom in r²SCAN with 4f frozen) and orthorhombic S₈.", "A real form can lie above another if it is made at high pressure or temperature. DFT can also misrank two forms, as r²SCAN puts rutile above anatase, and hcp Co above bcc.", "Dy is calculated as trivalent, with its 4f electrons held in the core, so their moment and levels are left out. Its PAW file is pslibrary's, regenerated with an added f projector that was set by agreement with VASP.", "Holding 4f in the core leaves false steps in formation energy from one lanthanide to the next. The energy above the hull mostly cancels these steps. A frozen 4f shell overstates the lanthanides' contraction. In our r²SCAN tests against measured cells, insulators' volumes were typically 2% too large with Pr or Nd and 1 to 2% too small with Dy to Tm, against 0.5% too large with Y, La or Lu."], "values": {"formation_energy_eV_per_atom": -2.399, "energy_above_hull_meV_per_atom": 13, "band_gap_eV": 1.03, "gap_is_direct": false, "least_direct_gap_eV": 1.07, "density_g_per_cm3": 6.52, "volume_Å3_per_atom": 21.45, "magnetic_order_without_4f_moments": "none", "dimensions_of_bonding": 3, "is_polar": false, "nearest_neighbours_Å": {"Dy–S": 2.72}, "neighbours": {"Dy1": "8 S at 2.73 to 3.09 Å", "Dy2": "7 S at 2.72 to 2.89 Å", "S1": "5 Dy at 2.72 to 3.09 Å", "S2": "5 Dy (2 at 2.73, 1 at 2.79 and 2 at 2.88 Å)", "S3": "5 Dy (2 at 2.77, 2 at 2.84 and 1 at 2.87 Å)"}, "shortest_distances_of_other_pairs_Å": {"Dy–Dy": 3.86}, "lowest_mixture_of_other_formulas": [{"formula": "Dy15S22", "space_group": "C2/m", "share_of_atoms": 0.897, "formation_energy_eV_per_atom": -2.401, "structure_is_by_analogy": true}, {"formula": "Dy6S11", "space_group": "P1", "share_of_atoms": 0.103, "formation_energy_eV_per_atom": -2.134, "structure_is_by_analogy": true}], "energy_above_that_mixture_meV_per_atom": -26}, "measured": ["Measured at an unlisted temperature: a = 7.284 Å, b = 3.881 Å and c = 15.143 Å (Meetsma et al., Acta Crystallographica C, 1991; COD 2000171). The relaxed volume is 0.2% larger. In the measured cell, the relaxed fractional coordinates put every atom within 0.02 Å of its measured place.", "The measured magnetic order is antiferromagnetic, at low temperature (quoted by the paper “Successive weak-ferromagnetic transitions in α-Sm₂S₃”). The calculation holds the 4f electrons of Dy in the core, and so leaves out their moments.", "The measured Néel temperature is 11.4 K, the upper of two transitions (quoted by the paper “Successive weak-ferromagnetic transitions in α-Sm₂S₃”). The calculation holds the 4f electrons of Dy in the core, and so leaves out their moments.", "A real order can be non-collinear, or repeat over a longer distance than any of the few arrangements that are calculated.", "Measured: band gap 1.77 eV (orthorhombic).", "Measured: density 6.55 g/cm³ (orthorhombic).", "Measured: density 6.5 g/cm³ (type A).", "Measured: volume 21.40 Å³/atom (diffraction).", "Measured: volume 21.38 Å³/atom (diffraction)."], "structure": {"cell": {"a": 7.303, "b": 3.876, "c": 15.158}, "sites": [["Dy", "4c", 0.1392, 0.25, 0.2049], ["Dy", "4c", 0.2661, 0.25, 0.9575], ["S", "4c", 0.0105, 0.25, 0.3927], ["S", "4c", 0.1521, 0.25, 0.7816], ["S", "4c", 0.377, 0.25, 0.5679]], "relaxed_in": "r²SCAN", "before_relaxation": {"source": "a measured one from the Crystallography Open Database", "space_group": "Pnma", "cell": {"a": 7.284, "b": 3.881, "c": 15.143}, "sites": [["Dy", "4c", 0.1406, 0.25, 0.2043], ["Dy", "4c", 0.2669, 0.25, 0.9571], ["S", "4c", 0.0093, 0.25, 0.3921], ["S", "4c", 0.1499, 0.25, 0.7816], ["S", "4c", 0.3754, 0.25, 0.567]]}}, "notes_on_the_results": {"notes": ["Through its 8 S, Dy1 shares faces with 5 Dy, edges with 4 Dy, and corners with 9 Dy. Through its 7 S, Dy2 shares a face with 1 Dy, edges with 10 Dy, and corners with 5 Dy.", "The crystal lies 13 meV per atom above another structure of this formula, one built by analogy with a form of Tm₂S₃, in space group Ia-3. That structure has a formation energy of −2.412 eV per atom and 25.5 Å³ per atom, and is listed with 40 atoms in its primitive cell. On its own mesh of k-points, that structure's gap is 2.6 eV in r²SCAN.", "The relaxed crystal is itself among the listed phases, one from the Materials Project, and the Materials Project or the COD lists a sample in its space group.", "No moments survive from a start with parallel spins.", "The band gap is indirect, from a point near k = (0.4, 0, 0) to Γ. The least direct gap lies at Γ. Here k is in the reciprocal axes of the conventional cell.", "At its size, the gap in r²SCAN is typically 20 to 40% too narrow, by our tests, and can be under half the real one."]}, "run_times": {"relaxation_and_ground_state": ["The learned potential PET-OMat, first guess at the structure, which DFT may not use (20 atoms): 9 s on 4 vCPUs (Intel Xeon).", "Our DFT code, r²SCAN single point, 2 runs (20 atoms): 36 s (96 k-points) and 37 s (24 k-points, spin-polarised) on 4 vCPUs (Intel Xeon).", "Our DFT code, r²SCAN relaxation (20 atoms, 24 k-points, 5 steps): 10 s on 16 vCPUs (Intel Xeon).", "Our DFT code, r²SCAN single point with band energies, 2 runs (20 atoms, 24 k-points): 6 s (bands at 23 k-points) and 9 s (bands at 57 k-points) on 16 vCPUs (AMD EPYC).", "Our DFT code, r²SCAN single point with band energies (20 atoms, 24 k-points, bands at 7 k-points): 18 s on 4 vCPUs (Intel Xeon).", "Together these used 13 vCPU-minutes."]}}